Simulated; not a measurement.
{"formula": "AcSF", "space_group": "P4/nmm", "property": "point defect", "of": {"defect": "interstitial H"}, "method": {"name": "r²SCAN supercell at one k-point, searched from several starting structures in PBEsol, relaxed in VASP, given its energies by single points in our DFT code, corrected for its size, and set against HSE06's band edges", "program": "VASP 6.6.1 for the supercells' structures, with our DFT code for their energies, our DFT code for the band edges and the permittivity, and pydefect 0.10.1 for the correction", "known_error": "Hydrogen's levels were 0.07 eV from measured ones on average in eight semiconductors; formation energies were 0.5 eV off for Schottky and Frenkel pairs, nearly all in halides, and a like calculation of neutral oxygen vacancies was 0.8 eV off. All those tests but the oxygen vacancies' had VASP's energies for the supercells, and not our DFT code's. The cells weren't relaxed again in our DFT code, which would usually change the energies only slightly."}, "notes": ["Charges from +1 to −1 were calculated, in a supercell of 48 atoms whose images lie 11.0 Å apart. There, at one mean-value k-point, away from Γ, VASP relaxed ten defect structures with PBEsol, and then, with r²SCAN, the best at each charge that the defect held. A relaxation stops, often at its first step in the second functional, once it is predicted to gain under 4 meV more in the first or 8 meV in the second, and that gain is counted. One that runs out of steps may have up to 50 meV left. The size correction (after Kumagai and Oba) uses a static permittivity of 15.4 to 15.9 by axis.", "Only its likeliest places were calculated, so a lower one may have been missed. Only the nearest neighbours are listed, so longer bonds may be left out. HSE06 often makes so wide a gap too narrow, by a few tenths of an eV or, in the widest, by over 2 eV, so levels may lie further from one edge or both than is given, and one just inside the true gap may be missed. The edges' error also passes into the formation energies of charged states, and of those with a shallow or localised carrier.", "The remaining notes are on the crystal's structure and ground state.", "The gap in r²SCAN is typically 20 to 30% too narrow, by our tests."], "values": {"host_band_gap_eV": 2.92, "stable_charges": [1, -1], "transition_levels": [{"charges": "+1/-1", "above_valence_band_eV": 2.6, "below_conduction_band_eV": 0.32}], "formation_energy_with_fermi_level_at_valence_band_top_eV": {"+1": -0.32, "-1": 4.88}, "formation_energy_with_fermi_level_in_mid_gap_eV": 1.14, "growth_for_these_energies": {"favours_the_defect": "most", "chemical_potentials_from_elements_at_0_K_eV": {"H": -0.71}, "in_equilibrium_with": ["H₂ gas at 1000 K and 1 bar"]}}, "structure": {"origin_choice": 2, "cell": {"a": 4.218, "c": 7.1}, "sites": [["Ac", "2c", 0.25, 0.25, 0.2299], ["S", "2c", 0.25, 0.25, 0.6566], ["F", "2a", 0.75, 0.25, 0]], "relaxed_in": "r²SCAN", "starting_structure": "a guess, made by putting other elements into another crystal's structure, and relaxing or resizing it with learned potentials"}, "ground_state": {"method": "r²SCAN", "program": "our DFT code", "energy_above_hull_meV_per_atom": 0, "magnetic_order": "none"}, "notes_on_the_results": {"notes": ["Aligned by the mean electrostatic potential, HSE06's valence-band top lies 0.46 eV below r²SCAN's, and its conduction-band bottom 0.05 eV above r²SCAN's, whose gap is 2.41 eV with the supercell's settings. These values leave out spin–orbit coupling, which narrows the ground state's gap by 0.07 eV. Unless it is said below, a deep level stays put while those edges move, so its depth changes by that edge's shift.", "The formation energies and levels are from single points in our DFT code with r²SCAN, at the same k-point, on the structures that VASP relaxed: the perfect cell's and the defect's at charges of +1, 0 and −1. The elements' energies are our DFT code's too, as the chemical potentials are. The structures, the spins and the orbitals that decide which states count are VASP's. So are r²SCAN's own gap and band edges above.", "The level (+1/−1) takes more than one electron at once (negative U), and there the charge 0 lies 0.30 eV higher by a hydrogen-like estimate.", "At a charge of +1, it has 1 S at 1.39 Å. At a charge of −1, it has 2 Ac at 2.29 to 2.32 Å and 2 S at 2.48 Å.", "H₂ is taken as no richer than at 1000 K and 1 bar, and all else is at 0 K. Steam and hydrogen's other gaseous compounds are counted only as solids at 0 K, so in a crystal that hydrogen reduces easily the true formation energy is higher. With the Fermi level less than 0.32 eV above the valence-band top its energy is below zero, so it would form until it had pushed the Fermi level back."]}, "run_times": {"this_property": ["Our DFT code, r²SCAN single point, 5 runs: from 4 s (6 atoms, 64 k-points) to 4.8 min (49 atoms, 1 k-point, spin-polarised) on 4 vCPUs (Intel Xeon), summing to 9.7 min.", "Our DFT code, HSE06 single point with band energies (6 atoms, 64 k-points, bands at 1 k-point): 24 s on 16 vCPUs (AMD EPYC).", "Our DFT code, r²SCAN single point with band energies (6 atoms, 144 k-points, bands at 4 k-points): 7 s on 4 vCPUs (Intel Xeon).", "Our DFT code, r²SCAN DFPT Γ-point phonons, permittivity and Born charges with their ground state (6 atoms, 128 k-points, 128-point k-mesh for the field's response in a reduced basis, 864-point k-mesh for the sum of the electric susceptibility): 65 s on 16 vCPUs (Intel Xeon).", "pydefect, finite-size charge corrections, 10 runs: 2 to 3 s each on 4 vCPUs, summing to 21 s.", "Its runs, timed or not, include those on the perfect crystal, and any on an element, but not those behind its hull of competing phases."]}}